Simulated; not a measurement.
{"formula": "BaPdIn4", "space_group": "Cmcm", "property": "relaxed structure and formation energy", "method": {"name": "r²SCAN", "program": "dft", "known_error": "On alloys and other crystals with few anions or none in our tests, it missed measured formation enthalpies by 0.05 eV per atom and volumes by 1.5% on average. Its competing phases and elements may have used any of our builds. Put on one zero, their energies agreed within 0.13 meV per atom in nine of ten, but about one magnetic run in fifty ended in another state."}, "notes": ["A learned potential took the relaxation's first steps, and DFT finished it. No distortion of lower symmetry was looked for, except any that an order of spins or orbitals brings, so the crystal may be unstable against one.", "The hull is built from a list of measured and predicted phases of these elements, in the same method. Most of those were relaxed by a learned potential and then loosely by DFT, which in a few left the potential's cell as it was.", "In our tests the cohesive energies of 22 transition metals missed by 0.4 eV per atom on average, and a compound carries its elements' errors in proportion.", "The states at the Fermi level are averaged over about 0.1 eV.", "A label such as In1 counts that element's sites, in the structure's order.", "The formation energy is relative to bcc Ba, fcc Pd (ferromagnetic in r²SCAN, unlike the real metal; the moments lower that metal by about 10 meV per Pd atom) and tetragonal In.", "Our list of phases has no other structure of this formula, so none was compared."], "values": {"formation_energy_eV_per_atom": -0.557, "energy_above_hull_meV_per_atom": 28, "cohesive_energy_eV_per_atom": 3.18, "band_gap_eV": 0.0, "states_at_fermi_level_per_eV_per_atom": 0.38, "unenhanced_sommerfeld_coefficient_mJ_per_K2_per_mol_of_atoms": 0.9, "density_g_per_cm3": 7.47, "volume_Å3_per_atom": 26.05, "magnetic_order": "none", "dimensions_of_bonding": 3, "is_polar": false, "nearest_neighbours_Å": {"Pd–In": 2.66, "In–In": 2.96, "Ba–In": 3.43}, "neighbours": {"Ba": "13 In at 3.43 to 3.84 Å and 2 Pd at 3.64 Å", "Pd": "7 In (1 at 2.66, 2 at 2.75 and 4 at 2.85 Å) and 2 Ba at 3.64 Å", "In1": "6 In (4 at 3.28 and 2 at 3.36 Å) and 4 Ba at 3.68 Å", "In2": "1 Pd at 2.66 Å, 8 In (4 at 3.28 and 4 at 3.44 Å) and 3 Ba (1 at 3.43 and 2 at 3.84 Å) [distorted cuboctahedron]", "In3": "3 Pd (1 at 2.75 and 2 at 2.85 Å), 6 In at 2.96 to 3.44 Å and 3 Ba (2 at 3.48 and 1 at 3.72 Å)"}, "lowest_mixture_of_other_formulas": [{"formula": "BaPd2In5", "space_group": "Immm", "share_of_atoms": 0.667, "formation_energy_eV_per_atom": -0.594, "structure_is_from": "Alexandria"}, {"formula": "BaIn4", "space_group": "I4/mmm", "share_of_atoms": 0.208, "formation_energy_eV_per_atom": -0.513, "structure_is_from": "the Materials Project"}, {"formula": "BaIn2", "space_group": "Imma", "share_of_atoms": 0.125, "formation_energy_eV_per_atom": -0.655, "structure_is_from": "the Materials Project"}], "energy_above_that_mixture_meV_per_atom": 28}, "structure": {"cell": {"a": 4.699, "b": 17.746, "c": 7.499}, "sites": [["Ba", "4c", 0, 0.3803, 0.25], ["Pd", "4c", 0, 0.7238, 0.25], ["In", "4a", 0, 0, 0], ["In", "4c", 0, 0.5736, 0.25], ["In", "8f", 0, 0.1882, 0.0524]], "relaxed_in": "r²SCAN", "before_relaxation": {"source": "a calculated one from the Open Quantum Materials Database", "space_group": "Cmcm", "cell": {"a": 4.702, "b": 17.747, "c": 7.581}, "sites": [["Ba", "4c", 0, 0.3797, 0.25], ["Pd", "4c", 0, 0.7243, 0.25], ["In", "4a", 0, 0, 0], ["In", "4c", 0, 0.5728, 0.25], ["In", "8f", 0, 0.1872, 0.0518]]}}, "notes_on_the_results": {"notes": ["The relaxed crystal is itself among the listed phases, one built by analogy with a form of SrPdIn₄.", "No moments survive from a start with parallel spins."]}, "run_times": {"relaxation_and_ground_state": ["The learned potential PET-MAD, first guess at the structure, which DFT may not use (12 atoms): 13 s on 4 vCPUs (AMD EPYC).", "r²SCAN single point, 2 runs (12 atoms): 16 s (36 k-points, spin-polarised) and 16 s (144 k-points, light settings) on 4 vCPUs (AMD EPYC).", "r²SCAN single point, 2 runs (12 atoms): 10 s (144 k-points, spin-polarised, light settings) and 13 s (360 k-points) on 16 vCPUs (AMD EPYC).", "r²SCAN relaxation, 2 runs (12 atoms): 14 s (144 k-points, 5 steps) and 19 s (360 k-points, 4 steps) on 16 vCPUs (AMD EPYC).", "r²SCAN single point with band energies (12 atoms, 160 k-points, bands at 152 k-points): 19 s on 16 vCPUs (AMD EPYC).", "Together these used 23 vCPU-minutes."]}}